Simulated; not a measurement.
{"formula": "NiIr3Ga4", "space_group": "I4/mmm", "property": "relaxed structure and formation energy", "method": {"name": "r²SCAN", "program": "our DFT code", "known_error": "On alloys and other crystals with few anions or none in our tests, it missed measured formation enthalpies by 0.05 eV per atom and volumes by 1.5% on average. Its competing phases and elements may have used any of our builds. Put on one zero, their energies agreed within 0.13 meV per atom in nine of ten, but about one magnetic run in fifty ended in another state."}, "notes": ["A learned potential took the relaxation's first steps, and DFT finished it. No distortion of lower symmetry was looked for, except any that an order of spins or orbitals brings, so the crystal may be unstable against one.", "The values with spin–orbit coupling rest on a further run, with no atom moved. All the others leave it out. In our tests on six compounds, our DFT code and VASP differed by 0.01 eV per atom on average in the coupling's effect on the formation energy.", "The hull is built from a list of measured and predicted phases of these elements, in the same method. Most of those were relaxed by a learned potential and then loosely by DFT, which in a few left the potential's cell as it was.", "In our tests the cohesive energies of 22 transition metals missed by 0.4 eV per atom on average, and a compound carries its elements' errors in proportion.", "The states at the Fermi level are averaged over about 0.1 eV.", "A label such as Ir1 counts that element's sites, in the structure's order.", "The formation energy is relative to ferromagnetic fcc Ni, fcc Ir and α-Ga.", "Our list of phases has no other structure of this formula, so none was compared."], "structure": {"cell": {"a": 4.036, "c": 13.329}, "sites": [["Ni", "2a", 0, 0, 0], ["Ir", "2b", 0, 0, 0.5], ["Ir", "4e", 0, 0, 0.2415], ["Ga", "8g", 0, 0.5, 0.1232]], "relaxed_in": "r²SCAN", "before_relaxation": {"source": "a calculated one from the Alexandria database", "space_group": "I4/mmm", "cell": {"a": 4.091, "c": 13.425}, "sites": [["Ni", "2a", 0, 0, 0], ["Ir", "2b", 0, 0, 0.5], ["Ir", "4e", 0, 0, 0.2407], ["Ga", "8g", 0, 0.5, 0.123]]}}, "values": {"formation_energy_eV_per_atom": -0.405, "energy_above_hull_meV_per_atom": 35, "cohesive_energy_eV_per_atom": 5.08, "band_gap_eV": 0.0, "states_at_fermi_level_per_eV_per_atom": 0.28, "unenhanced_sommerfeld_coefficient_mJ_per_K2_per_mol_of_atoms": 0.65, "density_g_per_cm3": 13.98, "volume_Å3_per_atom": 13.57, "magnetic_order": "none", "formation_energy_with_spin_orbit_eV_per_atom": -0.383, "band_gap_with_spin_orbit_eV": 0.0, "states_at_fermi_level_with_spin_orbit_per_eV_per_atom": 0.29, "dimensions_of_bonding": 3, "is_polar": false, "nearest_neighbours_Å": {"Ir–Ga": 2.56, "Ni–Ga": 2.6}, "neighbours": {"Ni": "8 Ga at 2.60 Å and 4 Ir at 2.85 Å", "Ir1": "8 Ga at 2.60 Å and 4 Ni at 2.85 Å [cuboctahedron]", "Ir2": "8 Ga (4 at 2.56 and 4 at 2.71 Å) and 4 Ir at 2.86 Å", "Ga": "6 Ir (2 at 2.56, 2 at 2.60 and 2 at 2.71 Å), 2 Ni at 2.60 Å and 4 Ga at 2.85 Å [cuboctahedron]"}, "lowest_mixture_of_other_formulas": [{"formula": "IrGa", "space_group": "C2/m", "share_of_atoms": 0.6, "formation_energy_eV_per_atom": -0.441, "structure_is_by_analogy": true}, {"formula": "Ir3Ga5", "space_group": "P-4n2", "share_of_atoms": 0.2, "formation_energy_eV_per_atom": -0.517, "structure_is_from": "the Materials Project"}, {"formula": "Ni5Ga3", "space_group": "Cmmm", "share_of_atoms": 0.2, "formation_energy_eV_per_atom": -0.359, "structure_is_from": "the Materials Project"}], "energy_above_that_mixture_meV_per_atom": 35}, "notes_on_the_results": {"notes": ["The IrGa in the mixture lies 11 meV per atom below a measured form, which is in space group Pm-3m (COD 1523837).", "No lower state came from starting with parallel or opposed spins. The first, coarse run had moments, which died in the relaxation."]}, "run_times": {"relaxation_and_ground_state": ["The learned potential PET-OMat, first guess at the structure, which DFT may not use (8 atoms): 8 s on 4 vCPUs (AMD EPYC).", "Our DFT code, r²SCAN single point, 7 runs: from 8 s (8 atoms, 100 k-points, spin-polarised) to 23 s (16 atoms, 144 k-points, spin-polarised, light settings) on 4 vCPUs (AMD EPYC), summing to 85 s.", "Our DFT code, r²SCAN single point, 2 runs (16 atoms, 144 k-points, spin-polarised, light settings): 10 to 12 s each on 16 vCPUs (AMD EPYC).", "Our DFT code, r²SCAN relaxation, 2 runs (8 atoms, 400 k-points, spin-polarised): 21 s (12 steps) and 21 s (11 steps) on 16 vCPUs (AMD EPYC).", "Our DFT code, r²SCAN single point with band energies (8 atoms, 400 k-points, bands at 184 k-points): 17 s on 4 vCPUs (AMD EPYC).", "Our DFT code, r²SCAN single point with density of states (8 atoms, 147 k-points, 1,176-point k-mesh for the density of states): 14 s on 4 vCPUs (AMD EPYC).", "Our DFT code, r²SCAN+SOC single point with density of states (8 atoms, 147 k-points, 1,176-point k-mesh for the density of states): 14 s on 16 vCPUs (AMD EPYC).", "Together these used 29 vCPU-minutes."]}}